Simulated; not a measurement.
{"formula": "LaNi2Al5", "space_group": "Immm", "property": "surface energy and work function", "of": {"face": "(1 0 0)", "termination": "LaNi2Al5, with LaNi2Al5 at 2.01 Å beneath it as cut"}, "method": {"name": "r²SCAN on a slab", "program": "dft", "known_error": "In our r²SCAN tests, work functions were 0.2 eV too low on average and up to 0.7 (37 faces of 16 crystals), and five elements' mean surface energies within 21% of measurement; compounds' are untested."}, "notes": ["The slab has no spin, so any moment that Ni would take up at the face is left out.", "The surface stress is rough: in our test on one face of a metal, it went from 0.8 to 1.9 N/m with the mesh and the thickness.", "The slab is bare and stoichiometric. A learned potential (PET-OMat) chose its cut and starting positions, from which r²SCAN relaxed it. A reconstruction may have been missed, and no other thickness was tried."], "values": {"surface_energy_J_per_m2": 1.58, "work_function_eV": 4.35, "tensile_surface_stress_averaged_over_directions_N_per_m": 1.9, "outer_atoms_move_out_from_slab_middle_A": {"Ni": -0.12, "La": -0.01, "Al": 0.01}}, "structure": {"cell": {"a": 4.01, "b": 7.014, "c": 9.668}, "sites": [["La", "2a", 0, 0, 0], ["Ni", "4j", 0.5, 0, 0.2648], ["Al", "2d", 0.5, 0, 0.5], ["Al", "8l", 0, 0.1889, 0.3389]], "relaxed_in": "r²SCAN", "starting_structure": "a calculated one from the Materials Project", "slab": {"atoms": 48, "thickness_A": 12.0, "surface_cell": {"a": 7.01, "b": 9.67, "gamma": 90.0}}}, "ground_state": {"method": "r²SCAN", "program": "dft", "energy_above_hull_meV_per_atom": 0, "magnetic_order": "none"}, "notes_on_the_results": {"notes": ["The cut breaks 17.7 Al–Al (2.78 to 2.86 Å), 11.8 La–Al (3.35 Å), 11.8 Ni–Al (2.51 Å), 5.9 La–Ni (3.25 Å) and 2.9 La–La (4.01 Å) bonds per nm², for the two new faces together."]}, "run_times": {"this_property": ["The learned potential PET-OMat, first guess at the structure, which DFT may not use (8 atoms): 11 s on 4 vCPUs (AMD EPYC).", "The learned potential PET-OMat, screening and relaxations of candidate slabs, 3 runs (at most 112 atoms): from 24 s (1 face) to 3.1 min (13 faces) on 16 vCPUs (AMD EPYC), summing to 4.2 min.", "r²SCAN relaxation in a fixed cell, 4 runs (cell with vacuum): from 39 s (48 atoms, 24 k-points, 4 steps) to 53 s (48 atoms, 36 k-points, 5 steps) on 16 vCPUs (AMD EPYC), summing to 3.0 min.", "r²SCAN single point, 8 runs: from 14 s (8 atoms, 1,664 k-points) to 76 s (24 atoms, 196 k-points, cell with vacuum) on 16 vCPUs (AMD EPYC), summing to 5.6 min.", "Together these used 3.4 vCPU-hours.", "These runs were for 4 cuts of its faces together."]}}